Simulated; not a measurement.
{"film": "Al3Sc", "face": "Al₃Sc(111)", "precursor": "ScCp2Cl", "co_reactants": ["Al(CH3)2Cl", "H2"], "abbreviations": {"CpH": "cyclopentadiene, C5H6", "Cp": "cyclopentadienyl, C5H5"}, "about": "A calculated cycle of thermal atomic layer deposition (ALD), in growth on one face of the film itself, so it says nothing of nucleation on another material. Its values are calculated, and use a measurement only where they say so. The precursor and the process may never have been tried, and volatility wasn't calculated. * marks an adsorbed species, (g) a gas and (s) a solid. Formulas show which atoms are joined, and no multiple bonds.", "caveat": "In rev-vdW-DF2's tests of this slab with Cl, CO and an adatom, a finer k-mesh than the energies' moved an energy of adsorption by up to 0.03 eV (2.3%), a wider cell (where the site was the same) by 0.04 eV (2.8%), and more held layers by 0.11 eV (7.6%), where the percentages are of those energies' mean size.", "series": ["Thermal ALD on Al₃Sc(111) with Al(CH3)2Cl and then H2, in which the metal's precursor changes", "Thermal ALD on Al₃Sc(111) from ScCp2Cl, in which the co-reactant changes", "Thermal ALD from ScCp2Cl and Al(CH3)2Cl and then H2, in which the film or its face changes"], "conditions": "ScCp2Cl at 10 Pa for 2 s, then Al(CH3)2Cl at 100 Pa for 10 s, then H2 at 100 Pa for 10 s, each followed by 5 s in vacuum. Single ScCp2Cl units are in equilibrium with larger molecules, which are taken to land as such units with no barrier. Single Al(CH3)2Cl units are in equilibrium with larger molecules, which are taken to land as such units with no barrier.", "method": {"slab": "The slab was cut from the crystal at rev-vdW-DF2's lattice (a = 4.094 Å), and is 7.3 Å thick, with its lowest 50% of atoms held and Al and Sc outermost. In rev-vdW-DF2 it had the lowest surface energy of 9 endings of 5 low-index faces that aren't polar, each in its smallest cell, at chemical potentials midway between those of the film's equilibria with its two neighbouring solids.", "dft": "Plane-wave PAW DFT in our DFT code. Each adsorbed fragment and each step was calculated alone on a slab about 11 to 14 Å wide. Learned potentials proposed poses and paths, and rev-vdW-DF2 gave the structures and the adsorbates' harmonic vibrations. r²SCAN+rVV10, optB88-vdW and RPBE are single points on those. optB88-vdW is close kin to rev-vdW-DF2, so their agreement shows little. RPBE has no dispersion, and can leave a molecule unbound on those structures, which acts as a false barrier to its landing, so its kinetics means little for bulky precursors.", "network": "The steps were listed by rule: the loss of each ligand, the scissions of small fragments, chosen transfers of H and of ligands, and the ways to volatile products. A step outside that list may be faster. A metal complex or silane that any of our cycles doses is taken only in the pose in which it lands, even where a step makes it on the face. Some have a form that is lower by 0.2 to about 2 eV, so such a step can be far too slow. A larger ligand breaks down only by the one or two routes that a rough search with the learned potential PET-MAD found easiest, and takes H in one order. That choice matters: for one Ru precursor, adding other cycles' carbon fragments cut the growth 7 to 600 times, and the precursor's own deposition thousands of times. The co-reactant by itself runs on all this cycle's steps, which depend on the precursor's ligands, so its own deposit, and whether growth counts as self-limited, can differ greatly between cycles on one face.", "rates": "Harmonic transition-state theory, on the adsorbates' own modes less a saddle's lowest, with those under 50 cm⁻¹ raised to that, and ideal gases with their full entropy. There's no tunnelling, and equivalent paths count once. Diffusion and a molecule's landing in its adsorbed state are assumed to have no barrier. An atom joins or leaves a solid, with no barrier, as a bare adatom. On a flat face a lone one usually lies well above the solid, so the last ligand may leave more easily at a real step or island. A metal atom can also do so with one of the face's O, as at a kink, and in a further run with one halogen. Either can give etching, which may or may not be real. Where DFT's layers of a compound film's own elements, or of Al or Zn, gather into islands, atoms also pass straight between those and the solids, which can speed etching as well as growth, though a step's values are a lone adatom's. Other atoms first have to leave theirs.", "simulation": "Our own mean-field rate equations, with 15 sites a nm² and nothing fitted to measurements, ran from the clean face for up to 100 cycles. Residues can go on building up for thousands, so even a growth that isn't marked as still changing may later fall, or stop. By-products never return, one with a metal, Si or B but no C or H leaves no faster than its vapour pressure in that functional allows (where it isn't also a reactant, and the calculated solids and 100 Pa of O2 can make it up; RPBE's is often many powers of ten above the others', and can give false etching), and the face keeps its structure. In a cycle, residues stay on top and block the face, and a solid that their chemical potentials favour is only noted. The precursor was also run by itself, on the steps that all its cycles on this face share, and once more with its metal's carbides, nitrides, oxides and phosphides free to grow and one atomic layer of the film within reach. Any carbon of its own can also become graphite, with no barrier, in a third such run, and in no other. In those three its own O, and its N except on a nitride, are crowded as its other fragments are. No other solid has a surface of its own, so the model can miss the growth of an oxide that ends a real window. The cycles ended sooner only where they repeated exactly, or were very slow to integrate. Any others are marked as still changing if their deposit varied by over 5% plus 0.005 atoms a nm² in the last 30, unless they swing. A swing's mean can depend on the time steps. The metal and each calculated compound of the film's two elements can grow, with no barrier to nucleation or to mixing, though a bare metal atom reaches a compound only through its pure solid, and one atomic layer of the earlier film can react in each cycle, or in the whole of a reactant's run by itself. Many windows rest on that depth. Bare foreign adatoms that are under 1e-20 a site name no solid, unless the face also holds islands of them, or bare carbon chains.", "crowding": "A fragment's binding weakens as in DFT's layers of it, or of one with the same two or more atoms other than H, and steeply beyond the densest, which a small cell can make too sharp for a large ligand. Any other, and NH3, is raised by the layer's spreading pressure times its van der Waals footprint, and if it's volatile by at most its binding. Any attraction in DFT's layers is left out, unless single atoms gather into islands. A gas with a calculated vapour pressure counts as volatile above 1e-4 Pa, a sharp switch that can itself start or stop the growth. Only this cycle's own layers lend their curves, so another cycle on this face may crowd the same fragment differently. A molecule that may lie on top of the layer takes almost no room, so one that evaporates slowly can pile up past a layer. A metal complex's saddle is raised as its reactants are, and any other by the mean of its two sides. There are no hydrogen bonds between unlike species, so NH3 and H2O are hindered too much. In 5678 of our rev-vdW-DF2 calculations of a fragment or a saddle in a layer of another, made after this rule was chosen, the mean rise was 0.52 eV, and 0.80 eV by this rule, whose mean error was 0.50 eV (77% of the rises' mean size). 40% of those layers were of O, CO, Cl or F, and 75% on pure metals. A full layer can jam, since a step's products need their whole size in it, which can give a false lack of growth. Growth can be very sensitive to those sizes: making one residue 7% smaller cut one cycle's a hundredfold, and giving fragments that differ only in H their own sizes, in place of one, moved some onsets by over 200 K, in several functionals alike. The model also assumes that H crowds only H, that bare metal atoms crowd only each other, that a co-reactant's own O, N, halogen, Si, B, Al or Zn species crowd only each other (but for O beside a halide or oxide precursor), and that all the rest crowd each other. In DFT's layers those groups do crowd each other. The assumption stands in for a real layer's defects and for reactions on top of it, so the groups' amounts can add up to more than a real face holds. One further run has a single group. Where a layer was calculated in two cells, and its lone fragment binds more strongly in the wider one than in the narrower, that gain is left out, as is any smaller repulsion."}, "checks_against_measurements": ["This model missed our pass mark against published processes (70% of each outcome right, and temperatures within 50 K, better than guessing their median and 75% in order). So did an earlier version, whose cases guided its changes. It ran at its own doses, on flat faces, and is fitted to no case, but wasn't built blind to any. Growth counted, self-limited or not, at any temperature that the paper tried, unless one foreign solid stayed favoured. The figures are rev-vdW-DF2's. Its new cases are too few for a pass. Of 6 processes that grew the metal, it grew it in 3, but all of those are just old cases with one more dose. In 6 that grew an oxide or a nitride, it grew no metal, but nothing else either. For 7 precursors, its temperatures of decomposition were a mean 219 K from the published ones (42% of the absolute temperature; +162 K with its sign), or 120 K (23%; +40 K) if their carbon can become graphite, against 85 K for guessing their median. Many of the published ones are only upper bounds, and one is disputed. On the old cases, which are no test of the changes, it grew the metal in 19 of the 24 that did (RPBE in 4, and rev-vdW-DF2 in 2 if every adsorbate crowds every other), and wrongly in 3 of the 11 that didn't. It was off by 78 K (16%; +58 K) in 18 lowest reported temperatures of growth, against 47 K for guessing, and by 267 K (50%; +255 K) in 8 of decomposition, or 126 K (24%; +37 K) with graphite, against 86 K. Temperatures outside 50 to 650 °C count as those ends, and without graphite 9 of the 15 precursors didn't decompose below 650 °C. Most of the processes that grew the metal burn the ligands of Ru, Rh or Ir, and none confirms the model's growth from a chloride, or of a silicide or an aluminide.", "Against the tabulated enthalpies of 26 whole reactions of 12 precursors (halides, carbonyls and RuO₄), for each molecule of precursor, the mean absolute error was 1.57 eV (47% of the mean size) in rev-vdW-DF2, 1.59 (47%) in r²SCAN+rVV10, 1.94 (57%) in optB88-vdW and 1.76 (52%) in RPBE. Every one was too far uphill in every method, so the methods' spread doesn't show this error. VASP repeated three of them in all but RPBE, and was a further 0.05 to 0.36 eV uphill (2% to 13% of the error). In rev-vdW-DF2, 93 differences between them of over 0.3 eV (5.1 on average) were 15% off, and 95% had the right sign. So rev-vdW-DF2 missed our pass mark (0.5 eV and 15%). For 3 that burn two precursors' ligands, the mean absolute error was 5.53 eV (8.9% of the mean size) in rev-vdW-DF2, 4.46 (7.1%) in r²SCAN+rVV10, 5.67 (9.1%) in optB88-vdW and 4.88 (7.8%) in RPBE. So rev-vdW-DF2 missed our pass mark (the same).", "Against 15 barriers of small molecules on Ru, Rh, Ir and NiAl, derived from measurements (three are those of functionals that match molecular beams, one of them RPBE), the mean absolute error was 0.41 eV (46% of the mean size) in rev-vdW-DF2, 0.50 (55%) in r²SCAN+rVV10, 0.35 (39%) in optB88-vdW and 0.16 (18%) in RPBE. On average rev-vdW-DF2 put the 7 from the gas 0.56 eV (77%) too low, the 5 splittings on the surface 0.29 eV (31%) too low and the 3 recombinations 0.28 eV (22%) too high. In rev-vdW-DF2, 29 differences between them of over 0.2 eV (0.87 on average) were 58% off, and 86% had the right sign. So rev-vdW-DF2 missed our pass mark (0.2 eV and 25%, with differences under 50% off and 85% right in sign). RPBE met it. Trends between faces are barely tested. No measured case had a halogen, a precursor or a large ligand, or was on Mo or a silicide.", "Against 9 binding energies of H, O and small molecules on Ru, Rh and Ir, derived from measurements, the mean absolute error was 0.33 eV (29% of the mean size) in rev-vdW-DF2, 0.49 (43%) in r²SCAN+rVV10, 0.33 (29%) in optB88-vdW and 0.29 (25%) in RPBE. In rev-vdW-DF2, all of them were too strong. RPBE's error is mostly that of NH₃ and two alkanes, which it binds too weakly or not at all. In rev-vdW-DF2, 7 differences between them of over 0.2 eV (0.61 on average) were 25% off, and 100% had the right sign. So rev-vdW-DF2 missed our pass mark (0.2 eV and 25%, with differences under 50% off and 85% right in sign). Trends between faces are barely tested. No measured case had a halogen, a precursor or a large ligand, or was on Mo or a compound."], "this_network": {"fragments": 85, "steps": {"with a saddle": 114, "with no saddle on their lowest proposed path": 6, "with an estimated top": 5, "dropped, since a fragment of theirs falls apart by itself": 1, "left out for want of a value": 1}, "layers": 13, "left_out": ["ScCp2* + Al(CH3)2Cl2* → Sc(CH3)Cp2* + Al(CH3)Cl2*"]}, "how_steps_are_given": "Each functional's list is the reaction energy and the barrier (electronic, in eV), and log10 of the rate constant per second at 200, 300 and 400 °C. All are for the bare face, and count from reactants that lie apart, so crowding changes them. A rate is the constant times each reactant's coverage, and a landing's is for one site at its dose's pressure. The bonds and the prefactor are rev-vdW-DF2's, and the prefactor goes with the electronic barrier at 300 °C. The lists of fastest steps rank only scissions, chosen transfers and desorption, and not additions or most other reverse steps, which may be faster.", "cycle": {"simulation": "rev-vdW-DF2's at 400 °C", "outcome": "self-limited growth, with solid C favoured", "its last cycle's balance for each Sc atom, to two figures, without traces but with side reactions, which an endless supply of gas can make huge": "1.1 ScCp2Cl(g) + 68 Al(CH3)2Cl(g) → Al3Sc(s) + 1.8 Al(s) + 2 AlCp(g) + 16 Al(CH3)3(g) + 0.67 AlH(CH3)2(g) + 24 Al(CH3)Cl2(g) + 0.13 ScCl3(g) + 20 AlCl(g) + 0.4 CpH(g) + 0.43 C2H4(g) + 0.37 C2H2(g) + 1.5 H2(g) + 60 CH3(g)", "route": "One closed route along that cycle's net flows, for one unit of Al3Sc. Others run beside it, so its net reaction needn't be the balance. By rev-vdW-DF2's free energies, about 1e-3 Pa of each by-product would stop it, and the model lets none build up. On balance this route takes up no H2.", "net": {"reaction": "ScCp2Cl(g) + 12 Al(CH3)2Cl(g) → Al3Sc(s) + 2 AlCp(g) + 6 Al(CH3)Cl2(g) + AlCl(g) + 18 CH3(g)", "electronic energy, and free energy at 200, 300 and 400 °C with each gas at 1 bar, in eV": {"rev-vdW-DF2": [37.61, 27.31, 25.52, 23.74], "r²SCAN+rVV10": [35.68, 25.38, 23.59, 21.82], "optB88-vdW": [37.55, 27.25, 25.46, 23.68], "RPBE": [35.03, 24.73, 22.94, 21.17]}, "agreement": "The functionals agree on the sign at 300 °C, where they differ by up to 2.58 eV, or 11% of its mean size.", "by_other_methods": {"about": "Enthalpy at 298 K, partly from measurement. The gases and the solid's free atoms are in each method, in Gaussians, with rev-vdW-DF2's vibrations. The atoms condense by their elements' measured enthalpies of sublimation (CRC Handbook, 2000), and a compound forms from its elements in rev-vdW-DF2. It has no spin–orbit coupling, whose lowering of a heavy atom would put deposition further downhill. No rate or simulation uses it. Against the tabulated enthalpies of 12 reductions of gaseous halides and oxides by H₂, the mean absolute error was 0.46 eV (20% of the mean size) in ωB97M-V, 0.55 (23%) in ωB97M(2) and 0.35 (15%) in CCSD(T). So ωB97M-V missed our pass mark (0.5 eV and 15%). On the 26 reactions by which the slabs' methods were checked, the mean absolute error was 0.72 eV (21% of the mean size) in ωB97M-V, 0.85 (25%) in ωB97M(2) and 0.32 (9.4%) in CCSD(T). On the 3 that burn ligands, the mean absolute error was 1.68 eV (2.7% of the mean size) in ωB97M-V, 1.68 (2.7%) in ωB97M(2) and 0.32 (2.1%) in CCSD(T) (on the 1 that gave a value). No scored case had Rh or Ir.", "enthalpy_at_25_°C_eV": {"CCSD(T)": 36.09, "ωB97M-V": 36.83, "ωB97M(2)": 36.92}}}, "doses": [{"dose": "ScCp2Cl", "sum": "ScCp2Cl(g) + 2 Al* → AlCp(g) + Sc(cyclo[CCHCHCHCH])* + AlCl(g) + 1/2 H2(g)", "steps": [{"step": "ScCp2Cl(g) → ScCp2Cl*", "rev-vdW-DF2": [-1.4, 0.0, 2.9, 3.7, 3.7], "r²SCAN+rVV10": [-1.41, 0.0, 2.2, 3.5, 3.7], "optB88-vdW": [-1.51, 0.0, 2.3, 3.5, 3.7], "RPBE": [-0.16, 0.0, 0.2, 0.1, 0.1]}, {"step": "ScCp2Cl* → ScCpCl* + (Cp)*", "note": "Its top is the highest of several saddles.", "rev-vdW-DF2": [-0.8, 0.22, 10.4, 10.7, 11.0], "r²SCAN+rVV10": [-0.8, 0.26, 10.0, 10.4, 10.7], "optB88-vdW": [-0.7, 0.25, 10.1, 10.5, 10.8], "RPBE": [-0.57, 0.65, 5.8, 7.0, 7.8], "bonds_at_the_saddle": "Sc–C 2.44 Å", "log10_prefactor": 12.7}, {"step": "ScCpCl* → Sc(Cp)* + Cl*", "rev-vdW-DF2": [0.72, 0.73, 4.9, 6.2, 7.1], "r²SCAN+rVV10": [0.74, 0.76, 4.5, 5.9, 6.9], "optB88-vdW": [0.76, 0.77, 4.4, 5.8, 6.8], "RPBE": [0.78, 0.82, 3.9, 5.4, 6.5], "bonds_at_the_saddle": "Sc–Cl 4.56 Å", "log10_prefactor": 12.6}, {"step": "Sc(Cp)* → Sc(cyclo[CCHCHCHCH])* + H*", "rev-vdW-DF2": [0.12, 1.15, 2.2, 4.0, 5.3], "r²SCAN+rVV10": [0.14, 1.26, 1.0, 3.0, 4.5], "optB88-vdW": [0.14, 1.18, 1.8, 3.7, 5.1], "RPBE": [0.51, 1.38, -0.2, 2.0, 3.6], "bonds_at_the_saddle": "C–H 1.72 Å", "log10_prefactor": 14.1}, {"step": "Al* + (Cp)* → Al(Cp)*", "rev-vdW-DF2": [0.62, 0.98, 2.3, 4.1, 5.4], "r²SCAN+rVV10": [0.5, 0.96, 2.6, 4.3, 5.6], "optB88-vdW": [0.63, 0.94, 2.8, 4.5, 5.8], "RPBE": [0.05, 0.79, 4.4, 5.9, 6.9], "bonds_at_the_saddle": "Al–C 2.29 Å", "log10_prefactor": 12.8}, {"step": "Al(Cp)* → AlCp(g)", "rev-vdW-DF2": [1.71, 1.71, -1.5, 1.5, 3.5], "r²SCAN+rVV10": [2.11, 2.11, -5.7, -2.0, 0.5], "optB88-vdW": [1.67, 1.67, -1.0, 1.9, 3.9], "RPBE": [1.24, 1.24, 3.5, 5.6, 7.0], "log10_prefactor": 16.5}, {"step": "Al* + Cl* → AlCl*", "rev-vdW-DF2": [0.08, 0.31, 9.5, 10.1, 10.5], "r²SCAN+rVV10": [0.01, 0.44, 8.1, 8.9, 9.5], "optB88-vdW": [0.09, 0.29, 9.7, 10.3, 10.7], "RPBE": [-0.24, 0.25, 10.1, 10.6, 10.9], "bonds_at_the_saddle": "Al–Cl 2.91 Å", "log10_prefactor": 12.8}, {"step": "AlCl* → AlCl(g)", "rev-vdW-DF2": [2.0, 2.0, -4.9, -1.3, 1.1], "r²SCAN+rVV10": [2.52, 2.52, -10.4, -5.9, -2.7], "optB88-vdW": [1.95, 1.95, -4.3, -0.8, 1.6], "RPBE": [1.8, 1.8, -2.7, 0.4, 2.7], "log10_prefactor": 16.3}, {"step": "2 H* → H2*", "times": "1/2", "note": "Its top is the highest of several saddles.", "rev-vdW-DF2": [0.59, 1.05, 2.3, 4.3, 5.6], "r²SCAN+rVV10": [0.71, 1.14, 1.3, 3.5, 4.9], "optB88-vdW": [0.6, 1.1, 1.8, 3.8, 5.2], "RPBE": [0.52, 1.03, 2.5, 4.4, 5.8], "bonds_at_the_saddle": "H–H 1.01 Å", "log10_prefactor": 13.5}, {"step": "H2* → H2(g)", "times": "1/2", "rev-vdW-DF2": [0.28, 0.28, 11.8, 12.1, 12.3], "r²SCAN+rVV10": [0.3, 0.3, 11.5, 11.9, 12.2], "optB88-vdW": [0.27, 0.27, 11.9, 12.2, 12.4], "RPBE": [0.09, 0.09, 13.0, 13.1, 13.1], "log10_prefactor": 14.6}]}, {"dose": "Al(CH3)2Cl", "sum": "12 Al(CH3)2Cl(g) → 6 Al(CH3)Cl2(g) + 6 Al* + 18 CH3(g)", "steps": [{"step": "Al(CH3)2Cl(g) → Al(CH3)2Cl*", "times": "12", "rev-vdW-DF2": [-1.43, 0.0, 4.7, 4.9, 4.8], "r²SCAN+rVV10": [-1.5, 0.0, 4.0, 4.8, 4.8], "optB88-vdW": [-1.48, 0.0, 4.5, 4.9, 4.8], "RPBE": [-0.59, 0.0, 4.9, 4.9, 4.7]}, {"step": "Al(CH3)2Cl* → Al(CH3)2* + Cl*", "times": "6", "note": "Its lowest proposed path had no saddle. Any further barrier is the height of a pose on that path over the lowest one.", "rev-vdW-DF2": [-0.16, 0.09, 11.3, 11.4, 11.5], "r²SCAN+rVV10": [-0.2, 0.1, 11.2, 11.3, 11.4], "optB88-vdW": [-0.12, 0.13, 10.8, 11.0, 11.2], "RPBE": [-0.07, 0.23, 9.8, 10.2, 10.5], "log10_prefactor": 12.2}, {"step": "Al(CH3)2Cl* → Al(CH3)Cl* + CH3*", "times": "6", "rev-vdW-DF2": [-0.13, 0.44, 7.6, 8.4, 8.9], "r²SCAN+rVV10": [-0.2, 0.39, 8.2, 8.9, 9.3], "optB88-vdW": [-0.08, 0.5, 7.0, 7.9, 8.5], "RPBE": [-0.05, 0.58, 6.2, 7.2, 8.0], "bonds_at_the_saddle": "Al–C 2.36 Å", "log10_prefactor": 12.3}, {"step": "Al(CH3)2* → Al(CH3)* + CH3*", "times": "6", "rev-vdW-DF2": [0.06, 0.84, 3.7, 5.2, 6.3], "r²SCAN+rVV10": [-0.02, 0.79, 4.1, 5.6, 6.6], "optB88-vdW": [0.08, 0.87, 3.3, 4.9, 6.0], "RPBE": [0.09, 0.89, 3.2, 4.8, 5.9], "bonds_at_the_saddle": "Al–C 2.23 Å", "log10_prefactor": 12.6}, {"step": "Al(CH3)Cl* + Cl* → Al(CH3)Cl2*", "times": "6", "rev-vdW-DF2": [0.22, 0.27, 9.5, 10.0, 10.3], "r²SCAN+rVV10": [0.25, 0.33, 8.8, 9.4, 9.8], "optB88-vdW": [0.2, 0.26, 9.5, 10.0, 10.4], "RPBE": [0.23, 0.32, 8.9, 9.5, 9.9], "bonds_at_the_saddle": "Al–Cl 2.98 Å", "log10_prefactor": 12.3}, {"step": "Al(CH3)Cl2* → Al(CH3)Cl2(g)", "times": "6", "rev-vdW-DF2": [1.7, 1.7, -0.7, 2.3, 4.3], "r²SCAN+rVV10": [1.76, 1.76, -1.3, 1.7, 3.9], "optB88-vdW": [1.73, 1.73, -1.0, 2.0, 4.1], "RPBE": [0.78, 0.78, 9.1, 10.3, 11.2], "log10_prefactor": 17.2}, {"step": "Al(CH3)* → Al* + CH3*", "times": "6", "rev-vdW-DF2": [0.27, 1.21, 1.0, 3.1, 4.7], "r²SCAN+rVV10": [0.29, 1.36, -0.7, 1.8, 3.5], "optB88-vdW": [0.29, 1.19, 1.2, 3.3, 4.8], "RPBE": [0.53, 1.39, -0.9, 1.6, 3.3], "bonds_at_the_saddle": "Al–C 3.01 Å", "log10_prefactor": 13.8}, {"step": "CH3* → CH3(g)", "times": "18", "rev-vdW-DF2": [2.17, 2.17, -5.7, -1.9, 0.8], "r²SCAN+rVV10": [2.07, 2.07, -4.6, -1.0, 1.6], "optB88-vdW": [2.15, 2.15, -5.4, -1.6, 1.0], "RPBE": [1.66, 1.66, -0.2, 2.7, 4.6], "log10_prefactor": 17.2}]}, {"dose": "H2", "sum": "Sc(cyclo[CCHCHCHCH])* + 4 Al* + 1/2 H2(g) → Al3Sc(s) + AlCp(g)", "steps": [{"step": "Sc(cyclo[CCHCHCHCH])* → Sc* + cyclo[CCHCHCHCH]*", "note": "Its top is the highest of several saddles.", "rev-vdW-DF2": [1.2, 1.77, -6.0, -2.7, -0.4], "r²SCAN+rVV10": [1.34, 2.02, -8.7, -4.9, -2.3], "optB88-vdW": [1.21, 1.75, -5.8, -2.5, -0.2], "RPBE": [1.36, 1.96, -8.1, -4.4, -1.8], "bonds_at_the_saddle": "Sc–C 3.63 Å", "log10_prefactor": 12.8}, {"step": "H2(g) → H2*", "times": "1/2", "rev-vdW-DF2": [-0.28, 0.0, 5.8, 5.7, 5.7], "r²SCAN+rVV10": [-0.3, 0.0, 5.8, 5.7, 5.7], "optB88-vdW": [-0.27, 0.0, 5.8, 5.7, 5.7], "RPBE": [-0.09, 0.0, 4.9, 5.0, 5.1]}, {"step": "H2* → 2 H*", "times": "1/2", "note": "Its top is the highest of several saddles.", "rev-vdW-DF2": [-0.59, 0.46, 8.2, 8.9, 9.3], "r²SCAN+rVV10": [-0.71, 0.43, 8.6, 9.2, 9.6], "optB88-vdW": [-0.6, 0.5, 7.8, 8.5, 9.1], "RPBE": [-0.52, 0.52, 7.7, 8.4, 8.9], "bonds_at_the_saddle": "H–H 1.01 Å", "log10_prefactor": 12.9}, {"step": "Sc* → Sc(s)", "reaction_energy_eV": {"rev-vdW-DF2": -0.43, "r²SCAN+rVV10": -0.4, "optB88-vdW": -0.45, "RPBE": -0.41}}, {"step": "1/3 Sc(s) + Al* → 1/3 Al3Sc(s)", "times": "3", "reaction_energy_eV": {"rev-vdW-DF2": -0.69, "r²SCAN+rVV10": -0.7, "optB88-vdW": -0.63, "RPBE": -0.69}}, {"step": "ScCp2* → Sc(Cp)* + (Cp)*", "rev-vdW-DF2": [-0.07, 0.57, 6.9, 8.0, 8.7], "r²SCAN+rVV10": [-0.07, 0.66, 5.9, 7.2, 8.1], "optB88-vdW": [-0.05, 0.58, 6.8, 7.9, 8.7], "RPBE": [-0.24, 0.45, 8.2, 9.0, 9.6], "bonds_at_the_saddle": "Sc–C 4.16 Å", "log10_prefactor": 13.0}, {"step": "Sc(Cp)* + cyclo[CCHCHCHCH]* → Sc(cyclo[CCHCHCHCH])(Cp)*", "note": "Its top is the highest of several saddles.", "rev-vdW-DF2": [-0.46, 0.56, 6.6, 7.6, 8.4], "r²SCAN+rVV10": [-0.5, 0.63, 5.8, 7.0, 7.8], "optB88-vdW": [-0.48, 0.56, 6.6, 7.6, 8.4], "RPBE": [-0.36, 0.62, 5.9, 7.1, 7.9], "bonds_at_the_saddle": "Sc–C 3.39 Å", "log10_prefactor": 12.5}, {"step": "Sc(cyclo[CCHCHCHCH])(Cp)* + H* → ScCp2*", "rev-vdW-DF2": [0.42, 1.24, 0.2, 2.5, 4.1], "r²SCAN+rVV10": [0.52, 1.33, -0.6, 1.8, 3.5], "optB88-vdW": [0.43, 1.29, -0.3, 2.1, 3.7], "RPBE": [0.29, 1.22, 0.5, 2.7, 4.3], "bonds_at_the_saddle": "C–H 1.35 Å", "log10_prefactor": 13.5}, {"step": "Al* + (Cp)* → Al(Cp)*", "values": "as above"}, {"step": "Al(Cp)* → AlCp(g)", "values": "as above"}]}]}, "competing_reactions": {"fastest_steps_of_each_reactant_and_ligand": {"ScCp2Cl*": [{"step": "ScCp2Cl* → ScCpCl* + (Cp)*", "values": "as above"}, {"step": "ScCp2Cl* → ScCp2* + Cl*", "rev-vdW-DF2": [-0.01, 0.23, 10.2, 10.5, 10.8], "r²SCAN+rVV10": [0.01, 0.25, 9.9, 10.4, 10.7], "optB88-vdW": [0.11, 0.29, 9.5, 10.0, 10.4], "RPBE": [0.45, 0.49, 7.5, 8.3, 8.9], "bonds_at_the_saddle": "Sc–Cl 3.58 Å", "log10_prefactor": 12.6}, {"step": "ScCp2Cl* + Al(CH3)2Cl* → ScCp2* + Al(CH3)2Cl2*", "note": "Its top isn't a converged saddle, but is held where a learned potential's was. In DFT further bonds parted beyond its top.", "rev-vdW-DF2": [0.37, 0.37, 9.0, 9.6, 10.1], "r²SCAN+rVV10": [0.43, 0.43, 8.2, 9.0, 9.5], "optB88-vdW": [0.42, 0.42, 8.8, 9.5, 9.9], "RPBE": [0.71, 0.92, 3.1, 4.7, 5.9], "log10_prefactor": 12.9}, {"step": "ScCp2Cl* → ScCp2Cl(g)", "rev-vdW-DF2": [1.4, 1.4, 3.4, 5.9, 7.5], "r²SCAN+rVV10": [1.41, 1.41, 3.3, 5.8, 7.4], "optB88-vdW": [1.51, 1.51, 2.2, 4.9, 6.7], "RPBE": [0.16, 0.16, 13.0, 13.1, 13.1], "log10_prefactor": 18.2}], "Al(CH3)2Cl*": [{"step": "Al(CH3)2Cl* → Al(CH3)2* + Cl*", "values": "as above"}, {"step": "ScCp2Cl* + Al(CH3)2Cl* → ScCp2* + Al(CH3)2Cl2*", "values": "as above"}, {"step": "Al(CH3)2Cl* → Al(CH3)Cl* + CH3*", "values": "as above"}, {"step": "Al(CH3)2Cl* → Al(CH3)2Cl(g)", "rev-vdW-DF2": [1.43, 1.43, 2.8, 5.3, 7.0], "r²SCAN+rVV10": [1.5, 1.5, 2.1, 4.7, 6.5], "optB88-vdW": [1.48, 1.48, 2.3, 4.9, 6.6], "RPBE": [0.59, 0.59, 11.8, 12.7, 13.1], "log10_prefactor": 17.9}], "H2*": [{"step": "H2* → H2(g)", "values": "as above"}, {"step": "H2* → 2 H*", "values": "as above"}, {"step": "H2* + Cl* → HCl* + H*", "rev-vdW-DF2": [1.23, 1.35, -1.0, 1.3, 2.9], "r²SCAN+rVV10": [1.2, 1.35, -1.0, 1.3, 2.9], "optB88-vdW": [1.27, 1.4, -1.5, 0.9, 2.5], "RPBE": [1.09, 1.26, 0.0, 2.1, 3.6], "bonds_at_the_saddle": "H–H 1.11 Å, H–Cl 1.50 Å", "log10_prefactor": 13.2}], "(Cp)*": [{"step": "(Cp)* → cyclo[CCHCHCHCH]* + H*", "rev-vdW-DF2": [0.12, 1.62, -2.6, 0.1, 2.0], "r²SCAN+rVV10": [0.05, 1.63, -2.7, 0.0, 1.9], "optB88-vdW": [0.1, 1.68, -3.2, -0.4, 1.6], "RPBE": [0.31, 1.75, -4.0, -1.0, 1.0], "bonds_at_the_saddle": "C–H 1.67 Å", "log10_prefactor": 14.3}], "CH3*": [{"step": "CH3* → CH2* + H*", "rev-vdW-DF2": [-0.32, 0.99, 3.8, 5.4, 6.5], "r²SCAN+rVV10": [-0.38, 1.02, 3.5, 5.1, 6.3], "optB88-vdW": [-0.34, 1.04, 3.2, 4.9, 6.1], "RPBE": [-0.17, 1.11, 2.5, 4.3, 5.6], "bonds_at_the_saddle": "C–H 1.59 Å", "log10_prefactor": 14.1}, {"step": "CH3* → CH3(g)", "values": "as above"}]}, "the_precursor_alone": {"about": "One dose and purge of the precursor on the clean face at 400 °C, in rev-vdW-DF2's simulation.", "gases_given_off_less_taken_up_per_nm2": {"H2(g)": 6.0, "ScCp2Cl(g)": -1.6, "ScCl3(g)": 0.52, "C2H2(g)": 0.12, "CpH(g)": 0.014}, "left_on_each_nm2": {"C2*": 5.2, "Sc(cyclo[CCHCHCHCH])*": 0.5, "cyclo[CCCHCHCH]*": 0.33, "C*": 0.23, "Al*": 0.13}, "one_of_its_routes": "ScCp2Cl(g) → 2/3 Sc(cyclo[CCHCHCHCH])* + 1/3 ScCl3(g) + 4/3 cyclo[CCCHCHCH]* + 5/3 H2(g)", "steps": [{"step": "ScCp2Cl(g) → ScCp2Cl*", "values": "as above"}, {"step": "ScCp2Cl* → Sc(cyclo[CCHCHCHCH])CpCl* + H*", "times": "4/3", "rev-vdW-DF2": [-0.92, 0.59, 7.9, 8.7, 9.3], "r²SCAN+rVV10": [-0.94, 0.58, 8.0, 8.8, 9.3], "optB88-vdW": [-0.83, 0.68, 7.0, 7.9, 8.6], "RPBE": [-0.19, 1.12, 2.3, 4.0, 5.3], "bonds_at_the_saddle": "C–H 1.34 Å", "log10_prefactor": 13.9}, {"step": "Sc(cyclo[CCHCHCHCH])CpCl* → ScCpCl* + cyclo[CCHCHCHCH]*", "times": "4/3", "rev-vdW-DF2": [0.24, 0.66, 5.6, 6.9, 7.7], "r²SCAN+rVV10": [0.19, 0.67, 5.5, 6.8, 7.7], "optB88-vdW": [0.24, 0.65, 5.8, 7.0, 7.9], "RPBE": [-0.07, 0.49, 7.4, 8.3, 9.0], "bonds_at_the_saddle": "Sc–C 3.43 Å", "log10_prefactor": 12.7}, {"step": "ScCpCl* → Sc(Cp)* + Cl*", "times": "2/3", "values": "as above"}, {"step": "ScCpCl* → ScCl* + (Cp)*", "times": "1/3", "note": "Its top is the highest of several saddles.", "rev-vdW-DF2": [0.93, 1.63, -4.6, -1.6, 0.5], "r²SCAN+rVV10": [1.09, 1.92, -7.7, -4.1, -1.6], "optB88-vdW": [0.99, 1.67, -5.0, -1.9, 0.3], "RPBE": [1.27, 1.96, -8.1, -4.4, -1.9], "bonds_at_the_saddle": "Sc–C 4.20 Å", "log10_prefactor": 12.8}, {"step": "ScCpCl* + (Cp)* → ScCp2Cl*", "times": "1/3", "note": "Its top is the highest of several saddles.", "rev-vdW-DF2": [0.8, 1.02, 1.4, 3.2, 4.6], "r²SCAN+rVV10": [0.8, 1.06, 1.0, 2.9, 4.3], "optB88-vdW": [0.7, 0.95, 2.2, 3.9, 5.1], "RPBE": [0.57, 1.22, -0.7, 1.5, 3.1], "bonds_at_the_saddle": "Sc–C 2.44 Å", "log10_prefactor": 12.3}, {"step": "Sc(Cp)* → Sc(cyclo[CCHCHCHCH])* + H*", "times": "2/3", "values": "as above"}, {"step": "cyclo[CCHCHCHCH]* → cyclo[CCCHCHCH]* + H*", "times": "4/3", "rev-vdW-DF2": [-0.12, 1.28, 0.8, 3.0, 4.5], "r²SCAN+rVV10": [-0.16, 1.32, 0.5, 2.7, 4.2], "optB88-vdW": [-0.16, 1.3, 0.7, 2.8, 4.3], "RPBE": [0.02, 1.38, -0.2, 2.1, 3.8], "bonds_at_the_saddle": "C–H 1.64 Å", "log10_prefactor": 14.3}, {"step": "ScCl* + Cl* → ScCl2*", "times": "1/3", "rev-vdW-DF2": [-0.86, 0.0, 12.4, 12.4, 12.4], "r²SCAN+rVV10": [-0.91, 0.02, 12.2, 12.2, 12.2], "optB88-vdW": [-0.89, 0.0, 12.5, 12.5, 12.4], "RPBE": [-0.91, 0.0, 12.5, 12.5, 12.5], "bonds_at_the_saddle": "Sc–Cl 3.76 Å", "log10_prefactor": 12.4}, {"step": "ScCl2* + Cl* → ScCl3*", "times": "1/3", "rev-vdW-DF2": [-0.65, 0.05, 11.9, 12.0, 12.1], "r²SCAN+rVV10": [-0.67, 0.07, 11.7, 11.9, 12.0], "optB88-vdW": [-0.69, 0.03, 12.1, 12.2, 12.2], "RPBE": [-0.68, 0.02, 12.2, 12.2, 12.3], "bonds_at_the_saddle": "Sc–Cl 3.60 Å", "log10_prefactor": 12.4}, {"step": "ScCl3* → ScCl3(g)", "times": "1/3", "rev-vdW-DF2": [2.97, 2.97, -13.3, -8.0, -4.3], "r²SCAN+rVV10": [3.12, 3.12, -14.9, -9.3, -5.4], "optB88-vdW": [3.06, 3.06, -14.2, -8.7, -4.9], "RPBE": [1.82, 1.82, -1.0, 2.2, 4.4], "log10_prefactor": 18.2}, {"step": "2 H* → H2*", "times": "5/3", "values": "as above"}, {"step": "H2* → H2(g)", "times": "5/3", "values": "as above"}]}, "by_thermodynamics": {"about": "Each reactant's most favourable overall reaction by itself or with the film, whatever its rate, among the calculated solids and this network's gases, by rev-vdW-DF2's free energy at 300 °C.", "ScCp2Cl": {"reaction": "22/5 Al3Sc(s) + ScCp2Cl(g) → 33/10 Al4C3(s) + 0.03333 Sc2C3(s) + 1/3 ScCl3(s) + 5 ScH2(s)", "electronic energy, and free energy at 200, 300 and 400 °C with each gas at 1 bar, in eV": {"rev-vdW-DF2": [-6.6, -5.93, -5.55, -5.18], "r²SCAN+rVV10": [-7.92, -7.25, -6.87, -6.5], "optB88-vdW": [-8.66, -7.99, -7.61, -7.24], "RPBE": [-1.02, -0.35, 0.03, 0.4]}, "agreement": "The functionals disagree on the sign at 300 °C, where they differ by up to 7.64 eV, or 152% of its mean size."}, "Al(CH3)2Cl": {"reaction": "5/9 Al3Sc(s) + Al(CH3)2Cl(g) → 2/3 Al4C3(s) + 1/3 ScCl3(s) + 2/9 ScH2(s) + 25/9 H2(g)", "electronic energy, and free energy at 200, 300 and 400 °C with each gas at 1 bar, in eV": {"rev-vdW-DF2": [-0.65, -1.58, -1.67, -1.76], "r²SCAN+rVV10": [-0.77, -1.71, -1.79, -1.89], "optB88-vdW": [-0.96, -1.89, -1.98, -2.07], "RPBE": [0.68, -0.25, -0.34, -0.44]}, "agreement": "The functionals agree on the sign at 300 °C, where they differ by up to 1.64 eV, or 113% of its mean size."}, "H2": "none"}, "decomposition_in_the_gas": {"method": "Single points in Gaussian bases in our DFT code, on PBE0-D3(BJ) structures, for the single steps that a search with the learned potential OrbMol-v2 found likeliest. Saddles have transition-state theory's rates, and bonds that break without one a ceiling, from rejoining at every collision. The rates are for 10 Pa of the vapour in 100 Pa of N2, and are forward ones alone, so less is lost where the products rejoin. Surfaces, chains and routes of several steps aren't counted, and can be far faster. Against 5 measured rates of silanes' and aluminium alkyls' eliminations at high pressure, the rates were off by a mean factor of 18.1 in ωB97M-V, 19.8 in PBE0-D3(BJ) and 86.0 in r²SCAN-D4. As free-energy barriers, in ωB97M-V, 8 differences between them of over 0.2 eV (0.68 on average) were 29% off, and 100% had the right sign. So ωB97M-V missed our pass mark (tenfold, with differences under 50% off and 85% right in sign). No transition metal's rate was checked, nor the slowing at low pressure. These rates aren't in the simulation.", "ScCp2Cl": {"fastest_at_400_°C": "ScCp2Cl → ScCpCl + Cp", "log10 of a ceiling on the calculated channels' forward rate per second at 200, 300 and 400 °C": {"ωB97M-V": [-24.9, -15.9, -10.5], "PBE0-D3(BJ)": [-24.1, -15.6, -10.2], "r²SCAN-D4": [-23.8, -15.5, -10.1], "ωB97M(2)": [-27.9, -18.3, -12.4], "CCSD(T)": [-27.6, -18.1, -12.3]}, "notes_on_the_results": {"doubts": ["The splitting of Sc2Cp4Cl2 isn't counted as decomposition. In ωB97M-V, under 0.1% of the formula units in 10 Pa are single ScCp2Cl at 100 °C, and 99.9% at 400 °C. The total lacks their reactions with each other, and the oligomers' own channels."]}}, "Al(CH3)2Cl": {"fastest_at_400_°C": "Al(CH3)2Cl → Al(CH3)Cl + CH3", "doubts": ["Some of these results are doubtful; see the notes after them."], "log10 of a ceiling on the calculated channels' forward rate per second at 200, 300 and 400 °C": {"ωB97M-V": [-21.8, -14.8, -9.9], "PBE0-D3(BJ)": [-19.4, -12.7, -8.2], "r²SCAN-D4": [-18.0, -11.5, -7.2], "ωB97M(2)": [-21.3, -14.4, -9.6], "CCSD(T)": [-20.6, -13.8, -9.1]}, "notes_on_the_results": {"doubts": ["The splitting of Al2(CH3)4Cl2 isn't counted as decomposition. In ωB97M-V, 0.942% of the formula units in 10 Pa are single Al(CH3)2Cl at 100 °C, and 100% at 400 °C. The total lacks their reactions with each other, and the oligomers' own channels."]}}, "H2": {"fastest_at_400_°C": "H2 → 2 H", "log10 of a ceiling on the calculated channels' forward rate per second at 200, 300 and 400 °C": {"ωB97M-V": [-39.8, -31.6, -25.8], "PBE0-D3(BJ)": [-38.0, -30.1, -24.5], "r²SCAN-D4": [-39.4, -31.3, -25.6], "ωB97M(2)": [-39.8, -31.6, -25.8], "CCSD(T)": [-40.2, -31.9, -26.1]}}}}, "simulated_growth": {"about": "Simulated every 25 °C. Growth is the metal's atoms a nm² in the last cycle, and counts from 0.15. It's unlimited, as in chemical vapour deposition, if it's over 30 or if a dose of the precursor by itself still deposits over a quarter as much after 200 to 1,900 s of it, on the shared steps, which lack any traps or routes that this cycle's add. That deposit may then still be changing, by tenfold or more. What one reactant deposits otherwise is named at about that share, and etching is a net loss of the metal. Such rates assume an endless supply of gas. Self-limited growth needn't be saturated, since the cycle may clear the residues that stop a reactant by itself. A window is where growth is self-limited, the metal's share of the deposit is within 9 at.% of the film's, the precursor doesn't go on depositing with its residues, and no foreign solid is named. One is named only if it's favoured at the end of every dose (in unlimited growth, of the precursor's), among the elements and the incomplete set of compounds, nearly all binary, that were calculated. The face also has to hold over one atom a nm² of each of its foreign elements, even if only in whole ligands, so a solid may be favoured within a window too. Of several, the one that gains most for each of its atoms is named, though another may be more stable. All four functionals put every checked deposition from a halide, a carbonyl or RuO4 too far uphill, by about half of its enthalpy's mean size, so a lack of growth, or etching, may be false even where they agree.", "doubt": "The precursor's carbon has no sink in the model's main runs, so any that stays shuts the face, and limits the growth by assumption. A lack of deposition by the precursor alone, or a window's upper end, is therefore no sign that it's stable. In the other limit, if its carbon can also become graphite with no barrier, which may be too easy, the precursor alone first goes on depositing at 350 °C in rev-vdW-DF2. Only bare C atoms and chains become graphite, so any other fragments can jam the face, and delay that by over 100 K. Up to 400 °C the film is etched as ScCl3 in only some functionals (200 to 400 °C in RPBE), so that may be their error. At 200 °C that gas's vapour pressure is about 1e-9 Pa in rev-vdW-DF2, 1e-12 Pa in r²SCAN+rVV10, 1e-11 Pa in optB88-vdW and 1e4 Pa in RPBE. Near or below the simulated amounts of C*, DFT's layers rebuild the face or react, so their saturation is unsure, and a real face may go on reacting.", "rev-vdW-DF2": {"outcomes": {"50 to 75 °C": "no growth of Al3Sc, with solid ScCl3 favoured", "100 °C": "no growth of Al3Sc, with solid C favoured", "125 °C": "no growth of Al3Sc, with solid Al4C3 favoured", "150 to 375 °C": "no growth of Al3Sc, with solid C favoured", "400 to 425 °C": "self-limited growth, with solid C favoured", "450 °C": "self-limited growth, off the film's composition, with solid C favoured", "475 to 650 °C": "self-limited growth, with solid C favoured"}, "°C": [100, 150, 200, 250, 300, 350, 400], "Sc in a cycle": [0, 0, 0, 0, 0, 0, 0.59], "Al in a cycle": [0, 0.47, 0, 0, 0.16, 0.57, 2.8], "Sc from the precursor alone, with no sink for its carbon": [0, 0, 0, 0, 0.0086, 0, 0], "Sc from the precursor alone, if its residues can form solids, and its carbon graphite, with no barrier": [0, 0, 0, 0, 0.021, 0.42, 2.7], "still_changing_in_the_last_cycle": "125 to 225 and 275 °C", "where_the_layer_swings_from_cycle_to_cycle_so_that_the_last_ones'_mean_is_given": "375 and 475 to 550 °C", "C left in broken ligands by its first dose": [7.6, 8.3, 8.2, 8.1, 9.6, 15, 15], "at_375_°C_where_the_cycles_give_no_growth": {"left_on_each_nm2": {"Al*": 14, "C2*": 5.2, "C*": 1.6, "cyclo[CCCHCHCH]*": 0.22}}}, "r²SCAN+rVV10": {"outcomes": {"50 to 75 °C": "no growth of Al3Sc, with solid ScCl3 favoured", "100 to 150 °C": "no growth of Al3Sc, with solid Al4C3 favoured", "175 to 250 °C": "no growth of Al3Sc, with solid C favoured", "275 °C": "no growth of Al3Sc, with solid C favoured; the co-reactant by itself, from the clean face, goes on depositing its own metal", "300 to 425 °C": "the cycles deposit an excess of the co-reactant's metal, with solid C favoured; the co-reactant by itself, from the clean face, goes on depositing its own metal", "450 to 625 °C": "the cycles deposit an excess of the co-reactant's metal, off the film's composition, with solid C favoured; the co-reactant by itself, from the clean face, goes on depositing its own metal", "650 °C": "the cycles deposit an excess of the co-reactant's metal, off the film's composition, with solid C favoured"}, "°C": [100, 150, 200, 250, 300, 350, 400], "Sc in a cycle": [0, 0, 0, 0, 0, 0, 0.013], "Al in a cycle": [0, 0, 0.45, 0.37, 1.8, 15, 160], "Sc from the precursor alone, with no sink for its carbon": [0, 0, 0, 0, 0, 0, 0.013], "Sc from the precursor alone, if its residues can form solids, and its carbon graphite, with no barrier": [0, 0, 0, 0, 0, 0, 0.1], "atoms from Al(CH3)2Cl alone, in one dose after a long exposure of the clean face": [0, 0, 0, 0.14, 0.61, 0.97, 4.7], "still_changing_in_the_last_cycle": "200 to 225 °C", "C left in broken ligands by its first dose": [7.0, 8.3, 8.2, 8.0, 7.6, 7.4, 11], "at_275_°C_where_the_cycles_give_no_growth": {"left_on_each_nm2": {"Al*": 14, "cyclo[CCCHCHCH]*": 2.6, "Al(CH3)*": 1.5, "C*": 0.92}}}, "optB88-vdW": {"outcomes": {"50 to 75 °C": "no growth of Al3Sc, with solid ScCl3 favoured", "100 °C": "no growth of Al3Sc, with solid Al4C3 favoured", "125 to 400 °C": "no growth of Al3Sc, with solid C favoured", "425 to 650 °C": "self-limited growth, with solid C favoured"}, "°C": [100, 150, 200, 250, 300, 350, 400], "Sc in a cycle": [0, 0, 0, 0, 0, 0.0079, 0.092], "Al in a cycle": [0, 0, 0, 0, 0, 0.024, 0.33], "Sc from the precursor alone, with no sink for its carbon": [0, 0, 0, 0, 0.011, 0, 0], "Sc from the precursor alone, if its residues can form solids, and its carbon graphite, with no barrier": [0, 0, 0, 0, 0.03, 0.33, 2.7], "C left in broken ligands by its first dose": [4.9, 8.2, 8.2, 7.9, 8.9, 12, 14], "at_400_°C_where_the_cycles_give_no_growth": {"left_on_each_nm2": {"Al*": 14, "C2*": 5.9, "C*": 1.5}, "most_limiting_step": "C2H2* → C2H2(g), in the dose and purge of H2. Its barrier on the bare face is 2.35 eV. Made ten times faster both ways, it raises the growth a few cycles later from 0.092 to 0.28, the most of 30 tried that pile up no residue. Over the last 20 of 200 more cycles the mean growth is 0.28 with that haste, and 0.092 without."}}, "RPBE": {"outcomes": {"50 °C": "no growth of Al3Sc, with solid ScH2 favoured", "75 °C": "no growth of Al3Sc, with solid ScCl3 favoured", "100 °C": "no growth of Al3Sc, with solid Sc4C3 favoured", "125 to 175 °C": "no growth of Al3Sc, with solid C favoured", "200 to 225 °C": "etching, with solid C favoured", "250 to 425 °C": "etching, with solid C favoured; a dose converts or removes nearly all of the main solid within reach, so the amounts may depend on that assumed depth", "450 to 650 °C": "etching; a dose converts or removes nearly all of the main solid within reach, so the amounts may depend on that assumed depth"}, "°C": [100, 150, 200, 250, 300, 350, 400], "Sc in a cycle": [-0.015, -0.017, -0.32, -2.2, -3.8, -3.8, -3.8], "Al in a cycle": [-0.046, -0.051, -0.95, -6.7, -11, -11, -11], "Sc from the precursor alone, with no sink for its carbon": [0, 0, 0, 0, 0, 0, 0], "Sc from the precursor alone, if its residues can form solids, and its carbon graphite, with no barrier": [0, 0, 0, 0, 0, 0, 0.0052], "still_changing_in_the_last_cycle": "125 to 150 °C", "where_the_film_loses_almost_only_Al,_which_can't_last": "50 °C", "C left in broken ligands by its first dose": [0, 0, 0, 0, 0, 0.006, 0.011], "at_175_°C_where_the_cycles_give_no_growth": {"left_on_each_nm2": {"CHCHCHC*": 3.9, "cyclo[CCCHCHCH]*": 0.13, "CH2*": 0.12}}}, "rev-vdW-DF2, if every adsorbate crowds every other": {"50 to 100 °C": "no growth of Al3Sc, with solid ScCl3 favoured", "125 °C": "no growth of Al3Sc, with solid Al4C3 favoured", "150 °C": "no growth of Al3Sc, with solid C favoured", "175 °C": "no growth of Al3Sc, with solid Sc2C3 favoured", "200 °C": "no growth of Al3Sc, with solid C favoured", "225 to 250 °C": "no growth of Al3Sc, with solid Sc2C3 favoured", "275 to 475 °C": "etching, with solid C favoured", "500 to 650 °C": "etching, with solid C favoured; a dose converts or removes nearly all of the main solid within reach, so the amounts may depend on that assumed depth"}, "rev-vdW-DF2, if a metal atom can join or leave the film with one halogen, as at a kink": {"50 to 75 °C": "no growth of Al3Sc, with solid ScCl3 favoured", "100 °C": "no growth of Al3Sc, with solid C favoured", "125 °C": "no growth of Al3Sc, with solid Al4C3 favoured", "150 to 375 °C": "no growth of Al3Sc, with solid C favoured", "400 to 425 °C": "self-limited growth, with solid C favoured", "450 °C": "self-limited growth, off the film's composition, with solid C favoured", "475 to 650 °C": "self-limited growth, with solid C favoured"}}, "one_simulated_cycle": {"about": "Cycle 15 of rev-vdW-DF2's simulation at 400 °C, on each nm². Only the largest amounts are given.", "doses": [{"dose": "ScCp2Cl", "gases_given_off_less_taken_up": {"H2(g)": 2.0, "ScCp2Cl(g)": -0.66, "AlCl(g)": 0.44, "AlCp(g)": 0.23, "ScCl3(g)": 0.074, "C2H2(g)": 0.064}, "left_after_its_purge": {"Al*": 14, "C2*": 6.2, "C*": 0.24, "Sc(cyclo[CCHCHCHCH])*": 0.2, "cyclo[CCCHCHCH]*": 0.14}, "change_in_solids": {"Al(s)": -1.8, "Al3Sc(s)": 0.39}}, {"dose": "Al(CH3)2Cl", "gases_given_off_less_taken_up": {"Al(CH3)2Cl(g)": -40, "CH3(g)": 35, "Al(CH3)Cl2(g)": 14, "AlCl(g)": 12, "Al(CH3)3(g)": 8.4, "AlH(CH3)2(g)": 0.36, "C2H2(g)": 0.018}, "left_after_its_purge": {"Al*": 14, "C2*": 6.5, "Al(CH3)*": 5.0, "Sc(cyclo[CCHCHCHCH])*": 0.19, "C*": 0.19}, "change_in_solids": {"Al(s)": 0.65}}, {"dose": "H2", "gases_given_off_less_taken_up": {"Al(CH3)3(g)": 1.1, "H2(g)": -1.1, "AlCp(g)": 0.96, "C2H4(g)": 0.25, "CpH(g)": 0.23, "C2H2(g)": 0.14, "AlH(CH3)2(g)": 0.033}, "left_after_its_purge": {"Al*": 14, "C2*": 3.0, "C*": 2.9}, "change_in_solids": {"Al(s)": 2.3, "Al3Sc(s)": 0.19}}]}, "simulated_window_up_to_400_°C": {"rev-vdW-DF2": "none", "r²SCAN+rVV10": "none", "optB88-vdW": "none", "RPBE": "none", "agreement": "No functional has one.", "rev-vdW-DF2, if every adsorbate crowds every other": "none", "rev-vdW-DF2, if the steps whose tops weren't found have no barrier": "none", "rev-vdW-DF2, if a metal atom can join or leave the film with one halogen, as at a kink": "none", "self-limited growth, without the window's other conditions": {"rev-vdW-DF2": "400 °C", "r²SCAN+rVV10": "none", "optB88-vdW": "none", "RPBE": "none"}}}